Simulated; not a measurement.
{"formula": "Ba4GeN4", "space_group": "P-1", "property": "electric field gradients and quadrupole couplings", "method": {"name": "r²SCAN", "program": "dft", "known_error": "In our tests on 74 crystals, 83 quadrupole couplings of various elements lay typically 10% from the measured ones, and within 25% four times in five, though small ones can be far off."}, "notes": ["The gradients are for atoms at rest. Vzz is the tensor's principal value of largest size. A coupling is the size of eQVzz/h, for the isotope's tabulated quadrupole moment Q (Stone, IAEA, INDC(NDS)-0833, 2021). A site's number counts its element's sites in the structure's order.", "The remaining notes are on the crystal's structure and ground state.", "The gap in r²SCAN is typically 20 to 30% too narrow, by our tests."], "caution": "Some of these results are doubtful; see the notes after them.", "values": {"sites": {"Ba1": {"Vzz_1e21_V_per_m2": 10.6, "asymmetry": 0.98, "isotope": "137Ba", "quadrupole_coupling_size_MHz": 60.7, "highest_NQR_line_MHz": 34.9}, "Ba2": {"Vzz_1e21_V_per_m2": 17.0, "asymmetry": 0.95, "isotope": "137Ba", "quadrupole_coupling_size_MHz": 97.1, "highest_NQR_line_MHz": 55.4}, "Ba3": {"Vzz_1e21_V_per_m2": -16.0, "asymmetry": 0.9, "isotope": "137Ba", "quadrupole_coupling_size_MHz": 91.5, "highest_NQR_line_MHz": 51.6}, "Ba4": {"Vzz_1e21_V_per_m2": 21.9, "asymmetry": 0.28, "isotope": "137Ba", "quadrupole_coupling_size_MHz": 125, "highest_NQR_line_MHz": 63.3}, "Ge": {"Vzz_1e21_V_per_m2": -3.44, "asymmetry": 0.98, "isotope": "73Ge", "quadrupole_coupling_size_MHz": 16.3, "highest_NQR_line_MHz": 2.5}, "N1": {"Vzz_1e21_V_per_m2": 2.64, "asymmetry": 0.55, "Vzz_axis": "towards a neighbouring Ge", "isotope": "14N", "quadrupole_coupling_size_MHz": 1.3, "highest_NQR_line_MHz": 1.16}, "N2": {"Vzz_1e21_V_per_m2": 3.97, "asymmetry": 0.11, "Vzz_axis": "towards a neighbouring Ge", "isotope": "14N", "quadrupole_coupling_size_MHz": 1.96, "highest_NQR_line_MHz": 1.53}, "N3": {"Vzz_1e21_V_per_m2": 3.1, "asymmetry": 0.24, "Vzz_axis": "towards a neighbouring Ge", "isotope": "14N", "quadrupole_coupling_size_MHz": 1.53, "highest_NQR_line_MHz": 1.24}, "N4": {"Vzz_1e21_V_per_m2": 3.21, "asymmetry": 0.45, "Vzz_axis": "towards a neighbouring Ge", "isotope": "14N", "quadrupole_coupling_size_MHz": 1.59, "highest_NQR_line_MHz": 1.37}}}, "structure": {"cell": {"a": 6.911, "b": 6.92, "c": 9.091, "alpha": 83.85, "beta": 74.11, "gamma": 63.63}, "sites": [["Ba", "2i", 0.0199, 0.2275, 0.0572], ["Ba", "2i", 0.1118, 0.3318, 0.633], ["Ba", "2i", 0.2702, 0.7974, 0.5438], ["Ba", "2i", 0.4233, 0.7399, 0.1312], ["Ge", "2i", 0.3626, 0.2669, 0.2447], ["N", "2i", 0.1441, 0.1651, 0.3477], ["N", "2i", 0.2312, 0.4601, 0.0888], ["N", "2i", 0.3434, 0.9515, 0.835], ["N", "2i", 0.3446, 0.4717, 0.3812]], "relaxed_in": "r²SCAN", "starting_structure": "a calculated one from the Materials Project"}, "ground_state": {"method": "r²SCAN", "program": "dft", "energy_above_hull_meV_per_atom": 44, "magnetic_order": "none"}, "notes_on_the_results": {"notes": ["By Löwdin's projections, N2's p orbital along the axis of Vzz holds 1.29 electrons, and the two across it 1.46 each on average; N3's p orbital along the axis of Vzz holds 1.30 electrons, and the two across it 1.46 each on average; N4's p orbital along the axis of Vzz holds 1.30 electrons, and the two across it 1.46 each on average. These counts move charge from anions to cations, so they compare only between sites with like neighbours, and to about 0.03 electron. In our tests an imbalance of under 0.2 electron followed the gradient poorly.", "Where the asymmetry is near 1, Vzz's sign and axis say little."]}, "run_times": {"this_property": ["r²SCAN single point with electric field gradients (18 atoms, 120 k-points): 15 s on 16 vCPUs (AMD EPYC).", "r²SCAN single point (18 atoms, 120 k-points): 20 s on 16 vCPUs (AMD EPYC).", "Together these used 9.3 vCPU-minutes."]}}